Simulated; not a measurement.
{"fragment": "CH3CH2CH2CH3", "formula": "C4H10", "face": "Al₃Sc(111)", "about": "Part of a network of reactions for the thermal atomic layer deposition of Al3Sc on itself. The slab was cut from the crystal at rev-vdW-DF2's lattice (a = 4.094 Å), and is 7.3 Å thick, with its lowest 50% of atoms held and Al and Sc outermost. In rev-vdW-DF2 it had the lowest surface energy of 9 endings of 5 low-index faces that aren't polar, each in its smallest cell, at chemical potentials midway between those of the film's equilibria with its two neighbouring solids. In rev-vdW-DF2's tests of this slab with Cl, CO and an adatom, a finer k-mesh than the energies' moved an energy of adsorption by up to 0.03 eV (2.3%), a wider cell (where the site was the same) by 0.04 eV (2.8%), and more held layers by 0.11 eV (7.6%), where the percentages are of those energies' mean size.", "method": "Plane-wave PAW DFT. rev-vdW-DF2 made the structures and vibrations, from starts that learned potentials proposed, and r²SCAN+rVV10, optB88-vdW and RPBE are single points on those structures. optB88-vdW is close kin to rev-vdW-DF2, so their agreement shows little, and RPBE has no dispersion, so it binds large fragments too weakly. A star marks what is adsorbed. Each fragment is alone in its cell on a clean face, where a film that grows is crowded and rough. Energies are electronic, with no zero-point energy unless they say so. The slab is Al48Sc16, with its lowest 32 atoms held, in a cell of 1.16 nm² by 25 Å, with a dipole correction. Its k-mesh is 2×2 shifted for structures and 3×3 shifted for energies, which are extrapolated from a Gaussian smearing of 0.2 eV. Each energy had a search for lower electronic states. rev-vdW-DF2's also tested for a magnet, and the other methods have spin only where it found one. Free molecules and solids were relaxed in rev-vdW-DF2 too, in cells and meshes of their own, and each method has one cutoff for them and the slab. Atoms count as bonded within 1.22 times the sum of their covalent radii plus 0.1 Å, and hollows of different stacking aren't told apart. Wavenumbers are with the slab held still, so by the reduced mass the stretch of a bond to one of its atoms is too low, by up to about half where that atom is much the lighter.", "search": "The learned potential PET-MAD relaxed 112 starts, which were made by docking it at random sites. It then tried 64 changes to the lowest. Another learned potential relaxed 144 more starts. DFT relaxed 5 of the proposed structures.", "known_errors": ["Against 9 binding energies of H, O and small molecules on Ru, Rh and Ir, derived from measurements, the mean absolute error was 0.33 eV (29% of the mean size) in rev-vdW-DF2, 0.49 (43%) in r²SCAN+rVV10, 0.33 (29%) in optB88-vdW and 0.29 (25%) in RPBE. In rev-vdW-DF2, all of them were too strong. RPBE's error is mostly that of NH₃ and two alkanes, which it binds too weakly or not at all. In rev-vdW-DF2, 7 differences between them of over 0.2 eV (0.61 on average) were 25% off, and 100% had the right sign. So rev-vdW-DF2 missed our pass mark (0.2 eV and 25%, with differences under 50% off and 85% right in sign). Trends between faces are barely tested. No measured case had a halogen, a precursor or a large ligand, or was on Mo or a compound.", "A random 75 early fragments were searched again, about three times as hard and from another seed. In rev-vdW-DF2 that found a state over 0.1 eV lower (3% of a mean formation energy) in 6 of them, by at most 0.8 eV. The larger ones among them had had about 50 to 65 starts on PET-MAD, where later ones have 112."], "adsorption_energy_eV": {"reaction": "CH3CH2CH2CH3(g) → CH3CH2CH2CH3*", "rev-vdW-DF2": -0.43, "r²SCAN+rVV10": -0.43, "optB88-vdW": -0.49, "RPBE": 0.2, "range": "0.69 eV, 178% of their mean size (0.06 eV without RPBE)", "signs": "differ, but only by RPBE's"}, "formation_energy_eV": {"reaction": "4 CH4(g) → CH3CH2CH2CH3* + 3 H2(g)", "rev-vdW-DF2": 1.53, "r²SCAN+rVV10": 1.79, "optB88-vdW": 1.46, "RPBE": 2.59, "range": "1.13 eV, 61% of their mean size (0.33 eV without RPBE)", "signs": "agree"}, "desorption": {"about": "Whole, by detailed balance with an ideal gas, assuming that every collision sticks with no barrier, on 15 sites a nm². It may react sooner. The adsorbate's atoms vibrate harmonically on a rigid slab, with imaginary modes and those under 50 cm⁻¹ raised to that, which understates the entropy of what is loosely bound.", "°C": [200, 300, 400], "rev-vdW-DF2_zero_point_change_on_adsorbing_eV": 0.0, "free_energy_of_adsorption_at_10_Pa_eV": {"rev-vdW-DF2": [0.71, 0.93, 1.16], "r²SCAN+rVV10": [0.71, 0.93, 1.16], "optB88-vdW": [0.64, 0.87, 1.09]}, "log10_rate_constant_per_s": {"rev-vdW-DF2": [11.5, 12.2, 12.6], "r²SCAN+rVV10": [11.6, 12.2, 12.6], "optB88-vdW": [10.8, 11.6, 12.1], "range": [0.8, 0.6, 0.5]}, "unbound_at_this_structure_or_too_weakly_bound_for_a_rate_in": ["RPBE"]}, "in_rev-vdW-DF2": {"bonded": "no bond to the slab", "bonds_to_the_slab_Å": "none, and the nearest contact is 2.37 Å", "own_bonds_Å": {"C1–C5": 1.53, "C5–C8": 1.53, "C8–C11": 1.53}, "bader_charge_e": -0.1, "bader_charges_e": {"C1": 0.03, "C5": 0.01, "C8": 0.06, "C11": 0.03}, "work_function_eV": {"clean": 4.43, "with_it": 4.11}, "largest_move_of_a_slab_atom_Å": 0.09, "wavenumbers_cm-1": "7i 38 45 69 84 107 127 209 242 340 439 743 795 832 935 948 962 1057 1122 1165 1218 1251 1282 1320 1359 1364 1424 1438 1440 1448 1454 1472 2722 2826 2906 2928 2937 2942 2992 2997 3006 3012", "structure_Å": "C1 0.00 0.00 3.70; H2 -0.91 0.35 4.21; H3 0.72 -0.33 4.47; H4 -0.27 -0.88 3.09; C5 0.61 1.10 2.84; H6 1.48 0.68 2.28; H7 -0.16 1.43 2.09; C8 1.06 2.35 3.60; H9 1.74 2.04 4.42; H10 1.67 2.98 2.93; C11 -0.10 3.17 4.15; H12 -0.70 2.60 4.87; H13 0.26 4.08 4.66; H14 -0.77 3.50 3.34"}, "run_times": ["a search for a fragment's poses with the learned potential PET-MAD (78 atoms): 684 s on 16 vCPUs (AMD EPYC).", "relaxations with a learned potential, and not DFT (78 atoms): 23 s on one shared H100.", "rev-vdW-DF2 relaxation of a slab, 6 runs (64 to 78 atoms): 17 to 315 s each on 16 vCPUs (AMD EPYC).", "rev-vdW-DF2 single point on a slab, with a search for lower electronic states, 3 runs (64 to 78 atoms): 14 to 289 s each on 16 vCPUs (AMD EPYC, Intel Xeon).", "r²SCAN+rVV10 single point on a slab, with a search for lower electronic states, 2 runs (64 to 78 atoms): 59 to 80 s each on 16 vCPUs (AMD EPYC).", "optB88-vdW single point on a slab, with a search for lower electronic states, 2 runs (64 to 78 atoms): 23 to 41 s each on 16 vCPUs (AMD EPYC).", "RPBE single point on a slab, with a search for lower electronic states, 2 runs (64 to 78 atoms): 12 to 48 s each on 16 vCPUs (AMD EPYC).", "rev-vdW-DF2 force constants of an adsorbate by finite differences in the DFT code, 3 runs (78 atoms): 291 to 383 s each on 16 vCPUs (AMD EPYC)."]}